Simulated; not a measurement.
{"formula": "AlSiSe3", "space_group": "P-31m", "property": "quasiparticle band gap", "method": {"name": "G₀W₀ from r²SCAN, without phonons or spin–orbit coupling, but for the values that name the coupling", "program": "dft", "known_error": "In our tests on 44 semiconductors without heavy atoms, none an oxide, G₀W₀ from r²SCAN missed the measured band gap by 0.15 eV on average, and was more often too wide."}, "notes": ["Those differ slightly, which adds to the error of any difference between the runs, and can by itself fail a check.", "For the gap with spin–orbit coupling, each band edge is moved as the coupling moves it in r²SCAN.", "The DFT code gives the quasiparticle levels, and our own scripts extrapolate them in plane waves and k-points and interpolate them onto a denser mesh of k-points.", "Coordinates of k are in the reciprocal axes of the conventional cell."], "values": {"band_gap_eV": 2.93, "gap_type": "indirect", "valence_top_at": "near k = (0.29, 0.19, 0.17)", "conduction_bottom_at": "Γ", "least_direct_gap_eV": 3.41, "least_direct_gap_at": "Γ", "numerical_error_eV": 0.06, "quasiparticle_weight_at_valence_top": 0.78, "quasiparticle_weight_at_conduction_bottom": 0.8, "gap_between_the_same_states_in_r²SCAN_eV": 2.15, "gap_between_the_same_states_with_bare_exchange_eV": 8.0, "band_gap_with_spin_orbit_eV": 2.92, "least_direct_gap_with_spin_orbit_eV": 3.3}, "structure": {"cell": {"a": 6.278, "c": 6.681}, "sites": [["Al", "2c", "1/3", "2/3", 0], ["Si", "2e", 0, 0, 0.1672], ["Se", "6k", 0.3541, 0, 0.2447]], "relaxed_in": "r²SCAN+rVV10", "starting_structure": "a calculated one, made by putting other elements into a structure from the Materials Project or the Crystallography Open Database and relaxing it with the learned potential PET-OMat"}, "ground_state": {"method": "r²SCAN+rVV10", "program": "dft", "energy_above_hull_meV_per_atom": 1, "band_gap_eV": 2.11, "magnetic_order": "none"}, "notes_on_the_results": {"notes": ["G₀W₀ starts from r²SCAN without rVV10, whose gap on this structure is 2.15 eV.", "On 24 k-points, with the screening and the empty bands cut off at 100 eV, G₀W₀'s gap is an unconverged 2.85 eV. Extrapolating the mesh, from 12 and 24 points, changes that by +0.03 eV. Extrapolating the basis, by runs with harder PAW files and cutoffs of up to 260 eV on a coarser mesh, and by a remainder that is fitted to higher cutoffs in small cells, changes it by +0.05 eV. An edge lies between the mesh's points, where the correction is interpolated. The numerical error is about ±0.06 eV, mostly from the basis.", "Spin–orbit coupling changes r²SCAN's gap by under 0.02 eV."]}, "run_times": {"this_property": ["G₀W₀@r²SCAN quasiparticle energies with their ground state, 3 runs (10 atoms, 573 bands, 100 eV screening cutoff): from 8 s (3 k-points) to 28 s (24 k-points) on 4 vCPUs, summing to 56 s.", "G₀W₀@r²SCAN quasiparticle energies with their ground state, 2 runs (10 atoms, 3 k-points): 75 s (620 bands, 105 eV screening cutoff) and 2.1 min (1,161 bands, 165 eV screening cutoff) on 4 vCPUs.", "G₀W₀@r²SCAN quasiparticle energies with their ground state (10 atoms, 3 k-points, 2,234 bands, 260 eV screening cutoff): 3.9 min on 16 vCPUs (Intel Xeon).", "r²SCAN+rVV10 single point with band energies, 2 runs (10 atoms, 4×4×4 k-mesh): 4 s (bands at 2 k-points) and 5 s (bands at 6 k-points) on 4 vCPUs (AMD EPYC 9R45).", "r²SCAN single point, 2 runs (10 atoms): 6 s (4×4×4 k-mesh) and 8 s (192 k-points) on 4 vCPUs.", "r²SCAN single point with band energies, 4 runs (10 atoms, 4×4×4 k-mesh): from 7 s (bands at 36 k-points) to 23 s (bands at 54 k-points) on 4 vCPUs, summing to 54 s.", "r²SCAN+SOC single point with band energies (10 atoms, 4×4×4 k-mesh, with a search for the band edges over many further k-points): 8 s on 16 vCPUs (AMD EPYC).", "Together these used 87 vCPU-minutes."]}}